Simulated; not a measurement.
{"formula": "TlCl", "space_group": "Pm-3m", "property": "relaxed structure and ground state", "method": {"name": "r²SCAN0", "program": "dft", "in_general": "The crystal is relaxed with density functional theory in a plane-wave PAW code, using r²SCAN0, a hybrid of r²SCAN with a quarter of exact exchange, with spin. DFT starts from a learned potential's guess (PET-MAD or PET-OMat) where that lies near the starting structure, and from the starting structure too where the guess goes far. A few collinear magnetic orders are tried wherever a moment survives, and the relaxation keeps the starting symmetry unless such an order lowers it. All this is at 0 K, for perfectly ordered crystals, without zero-point energy, spin–orbit coupling, a Hubbard U or long-range dispersion forces. Here r²SCAN relaxes each crystal first and searches its magnetic orders. r²SCAN0 then relaxes it again on a coarser k-mesh, and its energy is corrected to the usual mesh by the change that r²SCAN shows between the two. In HSE06, where we tested it, that leaves an error of about 2 meV per atom in an insulator, and up to 20 in a metal. Where both functionals give a crystal no moments and a gap of over 0.15 eV, and r²SCAN shows that the coarser mesh displaces its structure, that is corrected in the same way.", "caveats": ["Spin–orbit coupling, which is left out, may narrow this gap. In our tests on 202 insulators with thallium, pooled over methods from PBE and r²SCAN to hybrids and G₀W₀, it took 0.15 eV off the gap in the median, and up to 1.0."]}, "structure": {"cell": {"a": 3.841}, "sites": [["Tl", "1a", 0, 0, 0], ["Cl", "1b", 0.5, 0.5, 0.5]], "relaxed_in": "r²SCAN0", "starting_structure": "a measured one from the Crystallography Open Database", "before_relaxation": {"space_group": "Pm-3m", "cell": {"a": 3.834}, "sites": [["Tl", "1a", 0, 0, 0], ["Cl", "1b", 0.5, 0.5, 0.5]]}}, "values": {"volume_Å3_per_atom": 28.33, "density_g_per_cm3": 7.03, "formation_energy_eV_per_atom": -1.19, "band_gap_eV": 3.8, "least_direct_gap_eV": 3.8, "magnetic_order": "none"}, "measured": ["Measured at an unlisted temperature: a = 3.834 Å (Wyckoff, Crystal Structures, volume 1, 1963; COD 9008794). That cell is probably in the old kX units, and so may be 0.2% too short. The relaxed volume is 0.6% larger."], "notes_on_the_results": {"notes": ["Relaxed TlCl: space group Pm-3m, 2 atoms in the primitive cell, 28.33 Å³ per atom, 7.03 g/cm³", "Neighbours: Tl has 8 Cl at 3.33 Å [TlCl₈ cube]. Cl has 8 Tl at 3.33 Å. The shortest Tl–Tl distance is 3.84 Å.", "Formation energy: −1.190 eV per atom, from hcp Tl (space group P6_3/mmc) and Cl₂ molecules.", "Magnetism: no moments.", "r²SCAN had relaxed the crystal to 28.28 Å³ per atom.", "Band gap (r²SCAN0): 3.80 eV, direct, at X. Spin–orbit coupling, which is left out, may narrow this gap. In our tests on 202 insulators with thallium, pooled over methods from PBE and r²SCAN to hybrids and G₀W₀, it took 0.15 eV off the gap in the median, and up to 1.0. On this structure r²SCAN's gap is 2.51 eV, and direct."]}, "run_times": {"this_calculation": ["The learned potential PET-MAD, first guess at the structure, which DFT may not use (2 atoms): 14 s on 4 vCPUs (AMD EPYC).", "r²SCAN single point, 3 runs (2 atoms): from 1 s (686 k-points) to 5 s (5×5×5 k-mesh) on 4 vCPUs, summing to 8 s.", "r²SCAN relaxation, 2 runs (2 atoms): 2 s (256 k-points, 4 steps) and 3 s (686 k-points, 3 steps) on 4 vCPUs (AMD EPYC).", "r²SCAN0 relaxation (2 atoms, 5×5×5 k-mesh, 3 steps): 8 s on 16 vCPUs (Intel Xeon).", "r²SCAN single point with band energies, 2 runs (2 atoms, 256 k-points): 1 s (bands at 73 k-points) and 1 s (bands at 16 k-points) on 4 vCPUs (Intel Xeon).", "r²SCAN0 single point with band energies (2 atoms, 256 k-points, bands at 1 k-point): 22 s on 16 vCPUs (Intel Xeon).", "Together these used 9.9 vCPU-minutes."]}}